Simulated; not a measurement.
{"formula": "Ca3SbN", "space_group": "P6_3/mmc", "property": "Bader charges", "method": {"name": "r²SCAN, with Bader's analysis of the density", "program": "our DFT code", "known_error": "In our tests on over 100 crystals, our DFT code's and VASP's mean charges of an element differed by 0.01 e in the median, and by about 0.3 e at most, in perchlorates, where our DFT code's match a calculation with all the electrons."}, "notes": ["A Bader charge is not an oxidation state: in a salt it's usually smaller, and in an alloy it also counts how the atoms share the space.", "Our own script averages the atoms' charges, and gives any maximum of the density on a bond between two like atoms of a non-metal or metalloid to those atoms.", "The values leave out spin–orbit coupling."], "caution": "The crystal's structure or ground state is in some doubt; see the notes after the results.", "structure": {"cell": {"a": 6.84, "c": 5.949}, "sites": [["Ca", "6h", 0.8477, 0.6954, 0.25], ["Sb", "2c", "1/3", "2/3", 0.25], ["N", "2a", 0, 0, 0]], "relaxed_in": "r²SCAN", "starting_structure": "a calculated one from the Alexandria database"}, "values": {"mean_charges_e": {"Ca": 1.37, "Sb": -2.15, "N": -1.96}, "mean_basin_volumes_Å3": {"Ca": 15.0, "Sb": 57.9, "N": 17.6}}, "ground_state": {"method": "r²SCAN", "program": "our DFT code", "energy_above_hull_meV_per_atom": 70, "magnetic_order": "none"}, "notes_on_the_results": {"notes": ["The remaining notes are on the crystal's structure and ground state.", "The crystal lies 70 meV per atom above another structure of this formula, one from the Materials Project in space group Pm-3m.", "Without spin–orbit coupling, a narrow gap in r²SCAN of a compound of Sb, Te, Hg or Tl can be too wide as well as too narrow."]}, "run_times": {"this_property": ["Our DFT code, r²SCAN single point with Bader charges (10 atoms, 252 k-points): 15 s on 4 vCPUs (AMD EPYC)."]}}